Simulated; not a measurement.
{"formula": "Y3Ru2", "space_group": "P6_3/m", "property": "relaxed structure and formation energy", "method": {"name": "r²SCAN", "program": "dft", "known_error": "On alloys and other crystals with few anions or none in our tests, it missed measured formation enthalpies by 0.05 eV per atom and volumes by 1.5% on average. Its competing phases and elements may have used any of our builds. Put on one zero, their energies agreed within 0.13 meV per atom in nine of ten, but about one magnetic run in fifty ended in another state."}, "notes": ["A learned potential took the relaxation's first steps, and DFT finished it. No distortion of lower symmetry was looked for, except any that an order of spins or orbitals brings, so the crystal may be unstable against one.", "The hull is built from a list of measured and predicted phases of these elements, in the same method. Most of those were relaxed by a learned potential and then loosely by DFT, which in a few left the potential's cell as it was.", "In our tests the cohesive energies of 22 transition metals missed by 0.4 eV per atom on average, and a compound carries its elements' errors in proportion.", "The states at the Fermi level are averaged over about 0.1 eV.", "A label such as Ru1 counts that element's sites, in the structure's order.", "The formation energy is relative to hcp Y (ferromagnetic in r²SCAN, unlike the real metal; the moments lower that metal by about 40 meV per Y atom) and hcp Ru.", "The relaxed crystal is itself among the listed phases, one from the Materials Project."], "structure": {"cell": {"a": 7.7, "c": 4.62}, "sites": [["Y", "6h", 0.3838, 0.0818, 0.25], ["Ru", "2b", 0, 0, 0], ["Ru", "2c", "1/3", "2/3", 0.25]], "relaxed_in": "r²SCAN", "before_relaxation": {"source": "a calculated one from the Alexandria database", "space_group": "P6_3/m", "cell": {"a": 7.691, "c": 4.679}, "sites": [["Y", "6h", 0.3845, 0.0806, 0.25], ["Ru", "2b", 0, 0, 0], ["Ru", "2c", "1/3", "2/3", 0.25]]}}, "values": {"formation_energy_eV_per_atom": -0.252, "energy_above_hull_meV_per_atom": 79, "cohesive_energy_eV_per_atom": 5.24, "band_gap_eV": 0.0, "states_at_fermi_level_per_eV_per_atom": 0.6, "unenhanced_sommerfeld_coefficient_mJ_per_K2_per_mol_of_atoms": 1.42, "density_g_per_cm3": 6.56, "volume_Å3_per_atom": 23.73, "magnetic_order": "none", "dimensions_of_bonding": 3, "is_polar": false, "nearest_neighbours_Å": {"Ru–Ru": 2.31, "Y–Ru": 2.93}, "neighbours": {"Y": "5 Ru (2 at 2.93, 1 at 3.02 and 2 at 3.10 Å) and 8 Y (2 at 3.52, 4 at 3.55 and 2 at 3.58 Å)", "Ru1": "2 Ru at 2.31 Å (180° apart) and 6 Y at 2.93 Å", "Ru2": "9 Y (3 at 3.02 and 6 at 3.10 Å) [tricapped trigonal prism]"}, "lowest_mixture_of_other_formulas": [{"formula": "Y4Ru3", "space_group": "I-43m", "share_of_atoms": 0.778, "formation_energy_eV_per_atom": -0.328, "structure_is_by_analogy": true}, {"formula": "Y7Ru3", "space_group": "Pnma", "share_of_atoms": 0.222, "formation_energy_eV_per_atom": -0.326, "structure_is_by_analogy": true}], "energy_above_that_mixture_meV_per_atom": 75}, "notes_on_the_results": {"notes": ["The crystal lies 79 meV per atom above another structure of this formula, one built by analogy with a form of Ru₂Al₃, in space group I4/mmm. That structure has a formation energy of −0.331 eV per atom and 22.8 Å³ per atom, and is listed with 5 atoms in its primitive cell. On its own mesh of k-points, that structure's gap is zero in r²SCAN.", "No lower state came from starting with parallel or opposed spins."]}, "run_times": {"relaxation_and_ground_state": ["The learned potential PET-MAD, first guess at the structure, which DFT may not use (10 atoms): 15 s on 4 vCPUs (AMD EPYC).", "r²SCAN single point, 7 runs (10 atoms): from 12 s (200 k-points, light settings) to 26 s (539 k-points) on 4 vCPUs (Intel Xeon), summing to 2.4 min.", "r²SCAN single point, 5 runs (spin-polarised, light settings): from 10 s (10 atoms, 200 k-points) to 2.0 min (20 atoms, 144 k-points) on 16 vCPUs, summing to 4.0 min.", "r²SCAN relaxation, 2 runs (10 atoms, 5 steps): 6 s (200 k-points) and 19 s (539 k-points) on 16 vCPUs.", "r²SCAN single point with band energies (10 atoms, 225 k-points, bands at 128 k-points): 9 s on 16 vCPUs (Intel Xeon).", "Together these used 84 vCPU-minutes."]}}